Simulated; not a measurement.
{"formula": "Sr2Bi2O2S3", "space_group": "C2/m", "property": "point defect", "of": {"defect": "Eu on Bi's site"}, "method": {"name": "r²SCAN supercell at one k-point, searched from several starting structures in PBEsol, relaxed in VASP, given its energies by single points in our DFT code, corrected for its size, and set against HSE06's band edges", "program": "VASP 6.6.1 for the supercells' structures, with our DFT code for their energies, our DFT code for the band edges and the permittivity, and pydefect 0.10.1 for the correction", "known_error": "Levels of a 4f shell weren't checked against measurement, but in r²SCAN Eu's lay 1.1 and 2.9 eV nearer the valence band, in two crystals, than an empirical model of spectra puts them; formation energies were 0.5 eV off for Schottky and Frenkel pairs, nearly all in halides, and a like calculation of neutral oxygen vacancies was 0.8 eV off. All those tests but the oxygen vacancies' had VASP's energies for the supercells, and not our DFT code's. The cells weren't relaxed again in our DFT code, which would usually change the energies only slightly. A capture's relaxation and emission peak are more sensitive to that."}, "notes": ["Charges from +2 to −2 were calculated, in a supercell of 54 atoms whose images lie 10.0 Å apart. There, at one mean-value k-point, away from Γ, VASP relaxed 17 defect structures with PBEsol, and then, with r²SCAN, the best at each charge that the defect held. A relaxation stops, often at its first step in the second functional, once it is predicted to gain under 4 meV more in the first or 8 meV in the second, and that gain is counted. One that runs out of steps may have up to 50 meV left. The size correction (after Kumagai and Oba) uses a static permittivity of 12 to 109 by axis.", "Each charge's spin was set by Hund's rule. An electron that might trap itself beside it wasn't sought. Only the nearest neighbours are listed, so longer bonds may be left out.", "The remaining notes are on the crystal's structure and ground state.", "Without spin–orbit coupling, the gap in r²SCAN of a compound of Pb, Bi or Po can be far wider than the real one, as it is in PbTe and Bi₂Te₃.", "With spin–orbit coupling a gap in r²SCAN is usually too narrow, so it needn't be nearer the real one than the gap without."], "values": {"host_band_gap_eV": 2.08, "stable_charges": [0, -1, -2], "transition_levels": [{"charges": "0/-1", "above_valence_band_eV": 1.07, "below_conduction_band_eV": 1.01}, {"charges": "-1/-2", "above_valence_band_eV": 2.01, "below_conduction_band_eV": 0.07}], "formation_energy_with_fermi_level_at_valence_band_top_eV": {"0": 0.71, "-1": 1.78, "-2": 3.79}, "formation_energy_with_fermi_level_in_mid_gap_eV": 0.71, "growth_for_these_energies": {"favours_the_defect": "most", "chemical_potentials_from_elements_at_0_K_eV": {"Eu": -4.31, "Bi": 0.0}, "in_equilibrium_with": ["solid SrS from the Materials Project", "solid Eu₂O₂S from the Materials Project"]}, "unpaired_electrons": {"0": 6, "-1": 7, "-2": 8}, "capture_of_a_carrier": {"charge_before": -1, "captures": "hole", "zero_phonon_line_eV": 1.07, "relaxation_energy_eV": null, "mean_phonon_energy_meV": null, "huang_rhys_factor": null, "classical_barrier_to_nonradiative_capture_eV": null, "emission_peak_if_radiative_eV": null, "emission_width_at_300_K_eV": null}}, "structure": {"cell": {"a": 13.143, "b": 3.981, "c": 9.514, "beta": 124.19}, "sites": [["Sr", "4i", 0.0981, 0, 0.3913], ["Bi", "4i", 0.3079, 0, 0.8642], ["O", "4i", 0.313, 0, 0.6509], ["S", "2a", 0, 0, 0], ["S", "4i", 0.3705, 0, 0.2865]], "relaxed_in": "r²SCAN", "starting_structure": "a calculated one, made by putting other elements into a structure from the Materials Project or the Crystallography Open Database and relaxing it with the learned potential PET-OMat"}, "ground_state": {"method": "r²SCAN", "program": "our DFT code", "energy_above_hull_meV_per_atom": 0, "magnetic_order": "none"}, "notes_on_the_results": {"notes": ["Aligned by the mean electrostatic potential, HSE06's valence-band top lies 0.25 eV below r²SCAN's, and its conduction-band bottom 0.04 eV above r²SCAN's, whose gap is 1.78 eV with the supercell's settings. These values leave out spin–orbit coupling, which narrows the ground state's gap by 0.47 eV. Unless it is said below, a deep level stays put while those edges move, so its depth changes by that edge's shift.", "The formation energies and levels are from single points in our DFT code with r²SCAN, at the same k-point, on the structures that VASP relaxed: the perfect cell's and the defect's at charges of 0, −1 and −2. The elements' energies are our DFT code's too, as the chemical potentials are. The structures, the spins, the orbitals that decide which states count and the relaxation that follows a capture are VASP's. So are r²SCAN's own gap and band edges above. Any other structure's energy is VASP's, plus the two codes' difference at the nearest of those charges.", "At a charge of 0, with six unpaired electrons and 96% of the atoms' spin on one Eu, it has 1 O at 2.08 Å and 4 S at 2.84 Å, where Bi had 1 O at 2.07 Å and 4 S at 2.78 to 2.89 Å. At a charge of −1, with seven unpaired electrons and 97% of the atoms' spin on one Eu, it has 1 O at 2.19 Å and 4 S at 2.91 Å, where Bi had 1 O at 2.07 Å and 4 S at 2.78 to 2.89 Å. At a charge of −2, with eight unpaired electrons and 89% of the atoms' spin on one Eu, it has 1 O at 2.20 Å and 4 S at 2.91 Å, where Bi had 1 O at 2.07 Å and 4 S at 2.78 to 2.89 Å.", "At a charge of −1 the defect can capture a hole from the valence-band top, which frees 1.07 eV. The energy that the atoms then give to phonons is uncertain, since before they move the captured carrier may lie partly in a band, so it isn't given, and nor is what follows from it. Any error in HSE06's gap passes into these energies. Transitions within Eu's own d or f shells weren't calculated.", "Where Eu has a partly filled d or f shell, its levels are less sure, since r²SCAN misplaces such a shell. Spin–orbit coupling is left out, though it is strong in the f shell of Eu. That near the conduction-band bottom, and at so high a charge, (−1/−2) may not lie in the gap at all, given the error of the correction for the cell's size.", "O₂ is taken as no richer than at 1000 K and 1 bar, and all else is at 0 K. With the Fermi level less than 0.30 eV below the conduction-band bottom its energy is below zero, so it would form until it had pushed the Fermi level back."]}, "run_times": {"this_property": ["Our DFT code, r²SCAN single point, 5 runs: from 7 s (9 atoms, 48 k-points) to 59 s (54 atoms, 1 k-point, spin-polarised, charged cell) on 4 vCPUs, summing to 3.1 min.", "Our DFT code, HSE06 single point with band energies (9 atoms, 54 k-points, bands at 4 k-points): 1.7 min on 16 vCPUs (Intel Xeon).", "Our DFT code, r²SCAN single point with band energies (9 atoms, 108 k-points, bands at 4 k-points): 9 s on 4 vCPUs (Intel Xeon 6975P-C).", "Our DFT code, r²SCAN DFPT Γ-point phonons, permittivity and Born charges with their ground state (9 atoms, 81 k-points, further k-points of its own for the field's response): 54 s on 16 vCPUs (AMD EPYC).", "Our DFT code, r²SCAN DFPT Γ-point phonons with their ground state (9 atoms, 300 k-points): 41 s on 16 vCPUs (AMD EPYC).", "pydefect, finite-size charge corrections, 19 runs: 2 to 4 s each on 4 vCPUs, summing to 43 s.", "Its runs, timed or not, include those on the perfect crystal, and any on an element, but not those behind its hull of competing phases."]}}